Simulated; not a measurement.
{"formula": "FeNi15Ge4", "space_group": "P4/mmm", "property": "electric field gradients and quadrupole couplings", "method": {"name": "r²SCAN", "program": "our DFT code", "known_error": "In our tests on 74 crystals, none a known magnet or with a U, 83 quadrupole couplings lay typically 10% from the measured ones, but small ones can be far off, and in four salts with nearly degenerate d orbitals Fe's Mössbauer splittings were mostly 1.6 to 3 times too large."}, "notes": ["The gradients are for atoms at rest. Vzz is the tensor's principal value of largest size. A coupling is the size of eQVzz/h, for the isotope's tabulated quadrupole moment Q (Stone, IAEA, INDC(NDS)-0833, 2021). A site's number counts its element's sites in the structure's order.", "The gradients are those of the magnetic state, whose order, uneven filling of the orbitals or slight distortion can give a site a gradient or an asymmetry that the structure's symmetry forbids. Where it makes a site's atoms differ, the largest is given. An NQR line leaves out the hyperfine field of that order, which would split it.", "The remaining notes are on the crystal's structure and ground state.", "r²SCAN puts the magnetic metals Cr, Fe and Co too low in energy beside many of their compounds, so one that has been made can seem unstable, most of all where that element is among its competing phases.", "r²SCAN can give a metal moments that are too large, or that the real one lacks, and can choose the wrong order."], "caution": "Some of these results are doubtful; see the notes after them.", "values": {"sites": {"Fe": {"Vzz_1e21_V_per_m2": 1.24, "asymmetry": 0.0}, "Ni1": {"Vzz_1e21_V_per_m2": 0.85, "asymmetry": 0.0, "isotope": "61Ni", "quadrupole_coupling_size_MHz": 3.34, "highest_NQR_line_MHz": 1.67}, "Ni2": {"Vzz_1e21_V_per_m2": -4.87, "asymmetry": 0.11, "isotope": "61Ni", "quadrupole_coupling_size_MHz": 19.1, "highest_NQR_line_MHz": 9.55}, "Ni3": {"Vzz_1e21_V_per_m2": -4.29, "asymmetry": 0.0, "isotope": "61Ni", "quadrupole_coupling_size_MHz": 16.8, "highest_NQR_line_MHz": 8.41}, "Ni4": {"Vzz_1e21_V_per_m2": -4.97, "asymmetry": 0.0, "isotope": "61Ni", "quadrupole_coupling_size_MHz": 19.5, "highest_NQR_line_MHz": 9.74}, "Ni5": {"Vzz_1e21_V_per_m2": -1.64, "asymmetry": 0.31, "isotope": "61Ni", "quadrupole_coupling_size_MHz": 6.41, "highest_NQR_line_MHz": 3.26}, "Ni6": {"Vzz_1e21_V_per_m2": -4.96, "asymmetry": 0.08, "isotope": "61Ni", "quadrupole_coupling_size_MHz": 19.4, "highest_NQR_line_MHz": 9.72}, "Ge1": {"Vzz_1e21_V_per_m2": 0.56, "asymmetry": 0.0, "Vzz_axis": "along c", "isotope": "73Ge", "quadrupole_coupling_size_MHz": 2.65, "highest_NQR_line_MHz": 0.441}, "Ge2": {"Vzz_1e21_V_per_m2": 0.12, "asymmetry": 0.0, "Vzz_axis": "along c", "isotope": "73Ge", "quadrupole_coupling_size_MHz": 0.551, "highest_NQR_line_MHz": 0.092}}}, "structure": {"cell": {"a": 3.533, "c": 17.628}, "sites": [["Fe", "1a", 0, 0, 0], ["Ni", "1c", 0.5, 0.5, 0], ["Ni", "2e", 0, 0.5, 0.5], ["Ni", "2h", 0.5, 0.5, 0.1997], ["Ni", "2h", 0.5, 0.5, 0.3998], ["Ni", "4i", 0, 0.5, 0.0982], ["Ni", "4i", 0, 0.5, 0.2995], ["Ge", "2g", 0, 0, 0.1995], ["Ge", "2g", 0, 0, 0.3998]], "relaxed_in": "r²SCAN", "starting_structure": "a calculated one from the Alexandria database"}, "ground_state": {"method": "r²SCAN", "program": "our DFT code", "energy_above_hull_meV_per_atom": 7, "magnetic_order": "ferromagnetic", "kind_of_order_is_decided_in_this_method": false}, "notes_on_the_results": {"notes": ["By Löwdin's projections, Ge1's p orbital along the axis of Vzz holds 1.07 electrons, and the two across it 1.06 each on average; Ge2's p orbital along the axis of Vzz holds 1.04 electrons, and the two across it 1.04 each on average. These counts move charge from anions to cations, so they compare only between sites with like neighbours, and to about 0.03 electron. In our tests an imbalance of under 0.2 electron followed the gradient poorly.", "The gradient at Ni1, Ni2, Ni3, Ni4, Ni5 and Ni6 is less sure than the known error says. In our repeats of gradients over 0.3 × 10²¹ V/m² that passed our other checks, our DFT code's and VASP's sizes differed by over a quarter at 17 of 48 sites of Ni and 12 of 44 of Ir, against 4% of all others.", "At Fe, Ni1, Ni2, Ni3, Ni4, Ni5 and Ni6, a coarser mesh of k-points may change the gradient by up to a quarter, or by 0.04 × 10²¹ V/m² where it is small.", "The remaining notes are on the crystal's structure and ground state.", "The magnetic order is undecided, since the lowest states are too close to rank with confidence."]}, "run_times": {"this_property": ["Our DFT code, r²SCAN single point with electric field gradients, 2 runs (20 atoms, spin-polarised): 76 s (392 k-points) and 1.9 min (900 k-points) on 16 vCPUs (AMD EPYC).", "Our DFT code, r²SCAN single point (20 atoms, 968 k-points, spin-polarised): 2.8 min on 16 vCPUs (AMD EPYC).", "Together these used 94 vCPU-minutes."]}}